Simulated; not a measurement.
{"formula": "BeSiAsP", "space_group": "Cc", "property": "surface energy and band edges", "of": {"face": "(0 1 0)", "termination": "BeP, with SiAs at 0.11 Å beneath it as cut"}, "method": {"name": "r²SCAN on a slab, with HSE06 for the band edges that are marked so", "program": "dft", "known_error": "In our tests on ten faces, ionisation energies were on average 0.4 eV off in HSE06 and 0.8 in r²SCAN, and up to 1.1 and 1.7 too low (MgO), and seven faces' affinities 0.3 and 0.4 eV off on average, and up to 0.9 and 1.2; the surface energy is untested."}, "notes": ["The band edges are the crystal's own, and leave out the face's states in the gap.", "The cut breaks 5.2 Be–P (2.18 Å) and 5.2 Si–As (2.35 Å) bonds per nm², for the two new faces together.", "The slab is bare and stoichiometric. A learned potential (PET-OMat) chose its cut and starting positions, from which r²SCAN relaxed it, with its middle held. A reconstruction may have been missed.", "The remaining notes are on the crystal's structure and ground state.", "The gap in r²SCAN is typically 20 to 30% too narrow, by our tests."], "values": {"surface_energy_J_per_m2": 1.1, "ionisation_energy_eV": 5.55, "electron_affinity_eV": 4.21, "ionisation_energy_hse06_eV": 5.79, "electron_affinity_hse06_eV": 4.08, "gap_at_face_eV": 0.68, "empty_surface_states_below_conduction_bottom_eV": 0.67, "tensile_surface_stress_averaged_over_directions_N_per_m": 0.7, "outer_atoms_move_out_from_slab_middle_A": {"P": 0.04, "Be": -0.45}}, "structure": {"cell": {"a": 7.39, "b": 7.39, "c": 6.372, "beta": 125.22}, "sites": [["Be", "4a", 0, 0.133, 0], ["Si", "4a", 0.0134, 0.3807, 0.4999], ["As", "4a", 0.1241, 0.1164, 0.7501], ["P", "4a", 0.1392, 0.3685, 0.2499]], "relaxed_in": "r²SCAN", "starting_structure": "a calculated one from the Open Quantum Materials Database", "slab": {"atoms": 40, "thickness_A": 18.5, "surface_cell": {"a": 6.37, "b": 6.4, "gamma": 109.3}}}, "ground_state": {"method": "r²SCAN", "program": "dft", "energy_above_hull_meV_per_atom": 4, "magnetic_order": "none"}, "notes_on_the_results": {"notes": ["Another cut of this face gives 1.09 J/m²."]}, "run_times": {"this_property": ["The learned potential PET-OMat, first guess at the structure, which DFT may not use (8 atoms): 8 s on 4 vCPUs (AMD EPYC).", "The learned potential PET-OMat, screening and relaxations of candidate slabs, 3 runs (at most 128 atoms): from 40 s (1 face) to 4.5 min (14 faces) on 16 vCPUs, summing to 6.4 min.", "r²SCAN relaxation in a fixed cell, 16 runs (cell with vacuum): from 13 s (24 atoms, 9 k-points, 6 steps) to 3.6 min (80 atoms, 28 k-points, 5 steps) on 16 vCPUs (AMD EPYC), summing to 15 min.", "r²SCAN single point, 10 runs: from 9 s (8 atoms, 80 k-points) to 35 s (24 atoms, 16 k-points, cell with vacuum) on 4 vCPUs (AMD EPYC), summing to 3.0 min.", "r²SCAN single point, 34 runs: from 10 s (16 atoms, 72 k-points) to 4.5 min (80 atoms, 55 k-points, cell with vacuum) on 16 vCPUs (AMD EPYC), summing to 34 min.", "r²SCAN single point with band energies, 5 runs (cell with vacuum): from 51 s (40 atoms, 16 k-points, bands at 20 k-points) to 3.8 min (80 atoms, 15 k-points, bands at 17 k-points) on 16 vCPUs (AMD EPYC), summing to 8.7 min.", "r²SCAN single point with band energies, 2 runs (8 atoms, bands at 1 k-point): 7 s (60 k-points) and 9 s (5×5×5 k-mesh) on 4 vCPUs (AMD EPYC).", "HSE06 single point with band energies, 2 runs (8 atoms, 5×5×5 k-mesh): 16 s (bands at 2 k-points) and 34 s (bands at 1 k-point) on 16 vCPUs (AMD EPYC).", "HSE06 single point, 7 runs (cell with vacuum): from 72 s (24 atoms, 4 k-points) to 28 min (48 atoms, 8 k-points) on 16 vCPUs (AMD EPYC), summing to 82 min.", "Together these used 39 vCPU-hours.", "These runs were for 8 cuts of its faces together."]}}